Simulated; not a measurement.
{"formula": "Na2Rh2ZrO6", "space_group": "C2/m", "property": "relaxed structure and formation energy", "method": {"name": "r²SCAN", "program": "dft", "known_error": "On oxides and halides in our tests, it missed measured formation enthalpies by 0.07 eV per atom and volumes by 1% on average. Its competing phases and elements may have used any of our builds. Put on one zero, their energies agreed within 0.13 meV per atom in nine of ten, but about one magnetic run in fifty ended in another state."}, "notes": ["A learned potential took the relaxation's first steps, and DFT finished it. No distortion of lower symmetry was looked for, except any that an order of spins or orbitals brings, so the crystal may be unstable against one.", "The hull is built from a list of measured and predicted phases of these elements, in the same method. Most of those were relaxed by a learned potential and then loosely by DFT, which in a few left the potential's cell as it was.", "In our tests the cohesive energies of 22 transition metals missed by 0.4 eV per atom on average, and a compound carries its elements' errors in proportion.", "A label such as O1 counts that element's sites, in the structure's order.", "The formation energy is relative to bcc Na, fcc Rh, ω-Zr (lower in r²SCAN than its usual form) and O₂ molecules.", "Our list of phases has no other structure of this formula, so none was compared.", "In our tests on compounds of Rh, Ir, Pd, Pt or Au with oxygen or a halogen, the gap in r²SCAN was typically 30 to 50% narrower than HSE06's, which may itself be too wide."], "structure": {"cell": {"a": 5.239, "b": 9.29, "c": 5.856, "beta": 109.57}, "sites": [["Na", "4g", 0, 0.1721, 0], ["Rh", "4h", 0, 0.3351, 0.5], ["Zr", "2c", 0, 0, 0.5], ["O", "4i", 0.2615, 0, 0.2946], ["O", "8j", 0.2389, 0.1726, 0.6998]], "relaxed_in": "r²SCAN", "before_relaxation": {"source": "a calculated one from the Alexandria database", "space_group": "C2/m", "cell": {"a": 5.301, "b": 9.389, "c": 5.984, "beta": 109.7}, "sites": [["Na", "4g", 0, 0.1718, 0], ["Rh", "4h", 0, 0.3352, 0.5], ["Zr", "2c", 0, 0, 0.5], ["O", "4i", 0.2606, 0, 0.2947], ["O", "8j", 0.2403, 0.1729, 0.6996]]}}, "values": {"formation_energy_eV_per_atom": -1.929, "energy_above_hull_meV_per_atom": 74, "cohesive_energy_eV_per_atom": 5.18, "band_gap_eV": 1.95, "gap_is_direct": false, "least_direct_gap_eV": 2.05, "density_g_per_cm3": 5.43, "volume_Å3_per_atom": 12.21, "magnetic_order": "none", "dimensions_of_bonding": 3, "is_polar": false, "nearest_neighbours_Å": {"Rh–O": 2.06, "Zr–O": 2.1, "Na–O": 2.33}, "neighbours": {"Na": "6 O (2 at 2.33, 2 at 2.41 and 2 at 2.48 Å) [NaO₆ octahedron, angles 77 to 104°]", "Rh": "6 O (2 at 2.06, 2 at 2.08 and 2 at 2.09 Å) [RhO₆ octahedron, angles 85 to 95°]", "Zr": "6 O (2 at 2.10 and 4 at 2.13 Å) [ZrO₆ octahedron, angles 82 to 98°]", "O1": "2 Rh at 2.09 Å, 1 Zr at 2.10 Å and 2 Na at 2.41 Å", "O2": "2 Rh at 2.06 and 2.08 Å, 1 Zr at 2.13 Å and 2 Na at 2.33 and 2.48 Å"}, "shortest_distances_of_other_pairs_Å": {"Na–Na": 2.99, "Rh–Zr": 3.03, "Rh–Rh": 3.06, "Na–Rh": 3.21, "Na–Zr": 3.34}, "lowest_mixture_of_other_formulas": [{"formula": "NaRhO2", "space_group": "R-3m", "share_of_atoms": 0.727, "formation_energy_eV_per_atom": -1.351, "structure_is_from": "the Materials Project"}, {"formula": "ZrO2", "space_group": "P2_1/c", "share_of_atoms": 0.273, "formation_energy_eV_per_atom": -3.742, "structure_is_from": "the Materials Project"}], "energy_above_that_mixture_meV_per_atom": 74}, "notes_on_the_results": {"notes": ["Through its 6 O, Na shares edges with 3 Na, 4 Rh and 2 Zr, and corners with 4 Rh and 2 Zr. Through its 6 O, Rh shares edges with 4 Na, 3 Rh and 3 Zr, and corners with 4 Na. Through its 6 O, Zr shares edges with 4 Na and 6 Rh, and corners with 4 Na.", "No moments survive from a start with parallel spins.", "The band gap is indirect, from the zone-boundary point k = (0, 1, 0.5) to a point near k = (0.55, 0, −0.49). The least direct gap lies at a point near k = (0.24, 1, 0.31). Here k is in the reciprocal axes of the conventional cell."]}, "run_times": {"relaxation_and_ground_state": ["The learned potential PET-MAD, first guess at the structure, which DFT may not use (11 atoms): 12 s on 4 vCPUs (AMD EPYC).", "r²SCAN single point, 2 runs (11 atoms): 25 s (80 k-points, spin-polarised) and 30 s (294 k-points) on 4 vCPUs (Intel Xeon).", "r²SCAN relaxation (11 atoms, 80 k-points, 5 steps): 16 s on 4 vCPUs (Intel Xeon).", "r²SCAN single point with band energies (11 atoms, 80 k-points, bands at 152 k-points): 4 s on 16 vCPUs (AMD EPYC).", "r²SCAN single point with band energies, 2 runs (11 atoms, 80 k-points): 10 s (bands at 34 k-points) and 11 s (bands at 46 k-points) on 4 vCPUs (Intel Xeon).", "Together these used 8.0 vCPU-minutes."]}}